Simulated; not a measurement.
{"formula": "Sr2Mg15Zn2", "space_group": "R-3m", "property": "electric field gradients and quadrupole couplings", "method": {"name": "r²SCAN", "program": "dft", "known_error": "In our tests on 74 crystals, 83 quadrupole couplings of various elements lay typically 10% from the measured ones, and within 25% four times in five, though small ones can be far off."}, "notes": ["The gradients are for atoms at rest. Vzz is the tensor's principal value of largest size. A coupling is the size of eQVzz/h, for the isotope's tabulated quadrupole moment Q (Stone, IAEA, INDC(NDS)-0833, 2021). A site's number counts its element's sites in the structure's order."], "caution": "Some of these results are doubtful; see the notes after them.", "values": {"sites": {"Sr": {"Vzz_1e21_V_per_m2": 0.51, "asymmetry": 0.0, "isotope": "87Sr", "quadrupole_coupling_size_MHz": 3.75, "highest_NQR_line_MHz": 0.625}, "Mg1": {"Vzz_1e21_V_per_m2": 0.69, "asymmetry": 0.43, "isotope": "25Mg", "quadrupole_coupling_size_MHz": 3.34, "highest_NQR_line_MHz": 0.968}, "Mg2": {"Vzz_1e21_V_per_m2": 0.91, "asymmetry": 0.59, "isotope": "25Mg", "quadrupole_coupling_size_MHz": 4.39, "highest_NQR_line_MHz": 1.24}, "Mg3": {"Vzz_1e21_V_per_m2": -0.79, "asymmetry": 0.84, "isotope": "25Mg", "quadrupole_coupling_size_MHz": 3.79, "highest_NQR_line_MHz": 1.03}, "Zn": {"Vzz_1e21_V_per_m2": -1.2, "asymmetry": 0.0, "Vzz_axis": "along c (towards a neighbouring Zn)", "isotope": "67Zn", "quadrupole_coupling_size_MHz": 3.54, "highest_NQR_line_MHz": 1.06}}}, "structure": {"cell": {"a": 10.331, "c": 15.215}, "sites": [["Sr", "6c", 0, 0, 0.3314], ["Mg", "9d", 0.5, 0, 0.5], ["Mg", "18f", 0.2915, 0, 0], ["Mg", "18h", 0.1658, 0.8342, 0.1797], ["Zn", "6c", 0, 0, 0.0905]], "relaxed_in": "r²SCAN", "starting_structure": "a calculated one from the Alexandria database"}, "ground_state": {"method": "r²SCAN", "program": "dft", "energy_above_hull_meV_per_atom": 61, "magnetic_order": "none"}, "notes_on_the_results": {"notes": ["At Zn, a coarser mesh of k-points changes the gradient by 11%.", "At Sr, Mg1, Mg2 and Mg3, a coarser mesh of k-points may change the gradient by up to a quarter, or by 0.04 × 10²¹ V/m² where it is small.", "Where the asymmetry is near 1, Vzz's sign and axis say little."]}, "run_times": {"this_property": ["r²SCAN single point with electric field gradients, 2 runs (19 atoms): 10 s (200 k-points) and 33 s (500 k-points) on 16 vCPUs (Intel Xeon)."]}}